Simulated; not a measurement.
{"formula": "Zr6N", "space_group": "P-31m", "property": "Raman spectrum", "method": {"name": "harmonic modes at Γ, from force constants by perturbation theory in r²SCAN", "program": "The DFT code, with our own scripts for the modes and their symmetries", "known_error": "In our tests on 8 metals, half of 23 measured Raman lines were met within 2.1%, but three were 13 to 15% off."}, "notes": ["Only a few kinds of bond are examined in naming a mode's motion, so it may also stretch others.", "The lines' areas aren't calculated.", "The k-points can move a metal's low modes far: in our tests a denser mesh raised one by half in one metal, and made a large imaginary one real in another."], "caution": "Some of these results are doubtful; see the notes after them.", "structure": {"cell": {"a": 5.686, "c": 5.177}, "sites": [["Zr", "6k", 0.3255, 0, 0.2494], ["N", "1a", 0, 0, 0]], "relaxed_in": "r²SCAN", "starting_structure": "a calculated one, made by putting other elements into a structure from the Materials Project or the Crystallography Open Database and relaxing it with the learned potential PET-OMat"}, "values": {"lines_allowed_by_symmetry": 5, "strongest_line_cm-1": null, "strongest_line_percent_of_area": null, "strongest_line_efficiency_1e-9_per_cm_per_sr": null, "total_efficiency_1e-9_per_cm_per_sr": null, "lines": [{"frequency_cm-1": 111, "symmetry": "Eg", "kinetic_energy_and_motion": "Zr 100%; turns Zr₆N groups"}, {"frequency_cm-1": 140, "symmetry": "Eg", "kinetic_energy_and_motion": "Zr 100%; bends Zr₆N groups"}, {"frequency_cm-1": 164, "symmetry": "A1g", "kinetic_energy_and_motion": "Zr 100%; bends Zr₆N groups"}, {"frequency_cm-1": 168, "symmetry": "Eg", "kinetic_energy_and_motion": "Zr 100%; stretches Zr–N antisymmetrically"}, {"frequency_cm-1": 253, "symmetry": "A1g", "kinetic_energy_and_motion": "Zr 100%; stretches Zr–N symmetrically"}], "optical_modes_by_where_symmetry_allows_them": {"Raman": "2A1g + 3Eg", "infrared": "2A2u + 3Eu", "neither Raman nor infrared": "A1u + A2g"}}, "ground_state": {"method": "r²SCAN", "program": "dft", "energy_above_hull_meV_per_atom": 18, "magnetic_order": "none"}, "notes_on_the_results": {"notes": ["In r²SCAN the crystal has no gap, so any laser would be in resonance.", "A separate calculation of its harmonic spectrum, by frozen waves, found no imaginary mode at its own wavevectors."]}, "run_times": {"this_property": ["r²SCAN DFPT Γ-point phonons with their ground state (7 atoms, 768 k-points): 4.0 min on 16 vCPUs (AMD EPYC)."]}}